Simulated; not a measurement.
{"formula": "GdP", "space_group": "Fm-3m", "property": "phonon spectrum", "method": {"name": "harmonic phonons by finite displacements in r²SCAN", "program": "The DFT code for the forces and phonopy 4.13 for the dynamical matrices, with our own scripts for the force constants, their interpolation and the sums", "known_error": "In our tests on crystals that r²SCAN makes magnetic metals, the highest optical frequency at Γ, without any longitudinal shift, was typically 4% from the measured one and at worst 19% (12 crystals), but it gave a stable ferromagnet (hcp Co) a large imaginary mode in two programs. Those tests had phonopy's usual interpolation, and not this one, which hasn't been tested against measurement. It's least sure for the softest sound waves, which it can make too stiff or too soft, and so for the displacements, above all in layers, chains or molecules."}, "notes": ["The force constants are from frozen waves at 8 distinct wavevectors, on a superlattice that is at least 11 Å across.", "Its magnetic state has less symmetry than its space group, as has any distortion that comes with it, which can split modes, and where it makes two kinds of one named point, the softer is listed.", "The electrons are smeared by 0.15 eV, which weakens any anomaly that comes from the Fermi surface.", "The sums over the modes are given whether or not the crystal survives to each temperature, and leave out anharmonicity, thermal expansion, the electrons' part and the spins' part.", "The k-points can move a metal's low modes far: in our tests a denser mesh raised one by half in one metal, and made a large imaginary one real in another.", "An instability that the Fermi surface causes between the calculated wavevectors could be missed, as could a weak one to a uniform strain.", "The Debye temperature is that of a Debye spectrum with the same mean frequency, and can lie far from the usual one, which rests on the sound waves.", "The remaining notes are on the crystal's structure and ground state.", "r²SCAN can choose the wrong magnetic order in a metal."], "caution": "Some of these results are doubtful; see the notes after them.", "structure": {"cell": {"a": 5.744}, "sites": [["Gd", "4a", 0, 0, 0], ["P", "4b", 0.5, 0.5, 0.5]], "relaxed_in": "r²SCAN", "starting_structure": "a calculated one from the Materials Project"}, "values": {"has_imaginary_modes": false, "highest_frequency_cm-1": 307, "optical_frequencies_at_gamma_cm-1": [209, 209, 211], "frequencies_at_zone_boundary_cm-1": {"X": [91, 92, 120, 217, 219, 270], "L": [99, 99, 166, 244, 245, 306]}, "dispersion_cm-1": {"(ζ, 0, 0)": {"ζ = 0": [0, 0, 0, 209, 209, 211], "ζ = 1/4*": [36, 36, 72, 217, 218, 248], "ζ = 1/2": [65, 65, 119, 224, 226, 289], "ζ = 3/4*": [85, 85, 130, 222, 224, 283], "ζ = 1": [91, 92, 120, 217, 219, 270]}, "(ζ, ζ, 0)": {"ζ = 0": [0, 0, 0, 209, 209, 211], "ζ = 1/4*": [50, 59, 95, 225, 234, 261], "ζ = 1/2": [89, 98, 144, 246, 249, 296], "ζ = 3/4*": [100, 113, 127, 238, 264, 267], "ζ = 1": [91, 92, 120, 217, 219, 270]}, "(ζ, ζ, ζ)": {"ζ = 0": [0, 0, 0, 209, 209, 211], "ζ = 1/8*": [35, 36, 61, 220, 221, 232], "ζ = 1/4*": [66, 67, 114, 236, 237, 272], "ζ = 3/8*": [90, 90, 151, 243, 244, 299], "ζ = 1/2": [99, 99, 166, 244, 245, 306]}}, "density_of_states": {"bin_width_cm-1": 20, "percent_of_modes": [0, 1, 2, 5, 15, 14, 8, 6, 0, 0, 1, 12, 21, 5, 10, 1]}, "mean_frequency_cm-1": 180, "mean_frequency_by_element_cm-1": {"Gd": 111, "P": 250}, "debye_temperature_of_the_mean_frequency_K": 346, "widest_gap_cm-1": 43, "branch_groups": [{"branches": 3, "range_cm-1": [0, 166], "kinetic_energy_percent": {"Gd": 96}}, {"branches": 3, "range_cm-1": [209, 307], "kinetic_energy_percent": {"P": 96}}], "zero_point_energy_meV_per_atom": 33.5, "vibrational_free_energy_meV_per_atom": {"50 K": 33, "100 K": 30, "200 K": 12, "298 K": -17, "600 K": -147, "1000 K": -378}, "vibrational_entropy_J_per_K_mol_atoms": {"50 K": 3.2, "100 K": 10.5, "200 K": 23.3, "298 K": 32.2, "600 K": 49.0, "1000 K": 61.6}, "isochoric_heat_capacity_J_per_K_mol_atoms": {"50 K": 6.7, "100 K": 14.8, "200 K": 21.3, "298 K": 23.2, "600 K": 24.5, "1000 K": 24.8}, "isochoric_specific_heat_at_298_K_J_per_g_K": 0.246, "mean_on_site_force_constant_N_per_m": {"Gd": 126, "P": 117}, "rms_displacement_along_one_axis_at_298_K_Å": {"Gd": 0.074, "P": 0.077}, "rms_displacement_along_one_axis_at_0_K_Å": {"Gd": 0.033, "P": 0.048}}, "ground_state": {"method": "r²SCAN", "program": "dft", "energy_above_hull_meV_per_atom": 0, "magnetic_order": "antiferromagnetic", "kind_of_order_is_decided_in_this_method": false}, "notes_on_the_results": {"notes": ["For the interpolation, each force constant is shared among its pair's periodic images, with weights that fall as the seventh power of their distance, and the shares are then adjusted to meet Born and Huang's conditions of rotational invariance and zero stress. That leaves the modes at the superlattice's own wavevectors as they were calculated.", "The zone's boundary is listed only where a wave doubles the cell. The softest mode there has 94% of its kinetic energy on Gd, and moves the atoms mostly across the wavevector. Gd moves furthest.", "It's calculated as a metal, without LO–TO splitting, so if the real crystal has a gap, the top of each band of modes may be too low.", "The forces are those of its calculated antiferromagnetic order at 0 K.", "The dispersion's lines are in the reciprocal axes of the conventional cell, and run from Γ up to the wave that doubles the primitive cell. A point with * is interpolated, which is least sure for the lowest branches, and can make a real mode imaginary, or an imaginary one real. The moments make some equivalent directions unlike. Each line is only one of those, and its indices don't say which.", "The remaining notes are on the crystal's structure and ground state.", "The magnetic order is undecided, since the lowest states are too close to rank with confidence."]}, "run_times": {"this_property": ["r²SCAN single point, 20 runs (spin-polarised): from 44 s (4 atoms, 2,800 k-points) to 7.0 min (16 atoms, 700 k-points) on 16 vCPUs, summing to 61 min.", "phonopy, phonon spectrum and thermal properties from given force constants (2 atoms): 2 s on 4 vCPUs (AMD EPYC).", "phonopy, phonon spectrum and thermal properties from given force constants (2 atoms): 2 s on 1 vCPU (Intel Xeon).", "phonopy, phonon density of states from given force constants (2 atoms): 1 s on 1 vCPU (Intel Xeon).", "phonopy, phonon dispersion from given force constants (2 atoms): 1 s on 1 vCPU (Intel Xeon).", "Together these used 16 vCPU-hours."]}}